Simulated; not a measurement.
{"formula": "Cs5AuBi2", "space_group": "R-3m", "property": "Mössbauer parameters", "of": {"nucleus": "197Au"}, "method": {"name": "r²SCAN+rVV10", "program": "dft", "known_error": "Those of linear gold(I) were 11 to 38% too small, and those of square-planar gold(III) up to 1.9 mm/s off, most of all where the measured one is near zero."}, "notes": ["Spin–orbit coupling is left out, which can move the gradients at and beside Au and Bi. In our tests it moved some heavy elements' by next to nothing, and Bi's in Bi₂Se₃ by over half.", "The line was fitted to shifts from −1.47 to +2.45 mm/s, so one outside that range may be further off.", "The remaining notes are on the crystal's structure and ground state.", "Without spin–orbit coupling, the gap in r²SCAN+rVV10 of a compound of Pb, Bi or Po can be far wider than the real one, as it is in PbTe and Bi₂Te₃.", "With spin–orbit coupling a gap in r²SCAN+rVV10 is usually too narrow, so it needn't be nearer the real one than the gap without."], "values": {"sites": {"Au": {"isomer_shift_mm_per_s": null, "quadrupole_splitting_mm_per_s": -4.65, "Vzz_1e21_V_per_m2": -43.8, "asymmetry": 0, "Vzz_axis": "along c (towards a neighbouring Bi)"}}}, "structure": {"cell": {"a": 6.472, "c": 30.444}, "sites": [["Cs", "3a", 0, 0, 0], ["Cs", "6c", 0, 0, 0.1402], ["Cs", "6c", 0, 0, 0.2841], ["Au", "3b", 0, 0, 0.5], ["Bi", "6c", 0, 0, 0.4103]], "relaxed_in": "r²SCAN+rVV10", "starting_structure": "a calculated one from the Alexandria database"}, "ground_state": {"method": "r²SCAN+rVV10", "program": "dft", "energy_above_hull_meV_per_atom": 0, "magnetic_order": "none"}, "notes_on_the_results": {"notes": ["The parameters are for atoms at rest. Velocities are for the γ ray of 77.3 keV. The splitting has the sign of eQVzz, for the ground level's tabulated quadrupole moment Q of +547 mb (Stone, IAEA, INDC(NDS)-0833, 2021).", "At Au the isomer shift comes out as +4.08 mm/s.", "By Löwdin's projections in the DFT code, Au's d orbitals hold 9.72 electrons, and dxy + dx²−y² − (dxz + dyz)/2 − dz² is +0.12, with z along the axis of Vzz. These counts move charge from anions to cations, so they compare only between sites with like neighbours, and to about 0.03 electron. A positive imbalance makes Vzz more positive, but uneven p orbitals, which aren't counted, often outweigh it.", "The isomer shift is against a source in Pt, from the density at the nucleus by a straight line that is fitted to the measured shifts of 12 sites. It misses those by nearly a fifth of their range, so the shift isn't given as a value."]}, "run_times": {"this_property": ["r²SCAN+rVV10 single point with electric field gradients (8 atoms, 108 k-points): 19 s on 4 vCPUs (Intel Xeon).", "r²SCAN+rVV10 single point (8 atoms, 108 k-points): 31 s on 4 vCPUs (Intel Xeon).", "Together these used 3.3 vCPU-minutes."]}}